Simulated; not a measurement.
{"material": "P4/mmm BaNb₇O₉(001) on R-3m Sb(01-15)", "family": "joints between two conductors", "design": {"substrate": "Sb", "film": "BaNb7O9", "fit": 1}, "method": "One abrupt interface between two stoichiometric slabs in vacuum, at 0 K, with the film strained to the substrate. Indices are on the axes of each space group's standard setting. Each crystal was relaxed beforehand in r²SCAN+rVV10 in VASP. The learned potential PET-MAD ranked its faces and endings, and with D3 chose the arrangement, and but for magnetic metals and some other magnets set the film's thinning and inner displacements and each slab's far face, which DFT holds as they are. r²SCAN+rVV10 in our DFT code (PAW, 480 eV, dipole correction) relaxed up to 6 Å on each side of the interface, and the same atoms of each slab alone, for up to three pairs of endings. The values are those of the pair with the highest work of separation less the cost of its two cuts, which is the potential's less what the bare slabs gain in DFT.", "check_against_measurements": {"summary": "The works were compared with published values for 30 pairs. The 6 pairs of solid elements, whose values rest on estimated surface energies, were 0.27 J/m² off (root mean square), but the 24 of a metal on a carbide, nitride or boride, mostly measured as liquid drops and then raised by 28% (the median by which the solid metals' calculated surface energies exceed their liquids' measured surface tensions), were 1.3 J/m² too high on average, and their differences hardly beat predicting none (1.15 against 1.26 J/m²). The work functions of 41 faces, nearly all of elements, were 0.31 eV off, and 0.11 eV too low on average. Works between other compounds, and the distance, are unchecked. About a fifth of the library was added after this comparison: most of its magnets, ordered alloys and semimetals, every crystal of over 24 atoms, and those with Pr, Nd or a noble gas.", "properties": {"work of separation": {"bar": "missed, with an error in a change of 1.18 J/m², against a bar of 0.45 and 1.44 for predicting no change", "least_change_taken_as_resolved": "1.45 J/m²"}, "contact potential": {"bar": "missed, with an error in a change of 0.41 eV, against a bar of 0.30 and 0.82 for predicting no change", "least_change_taken_as_resolved": "0.45 eV"}}}, "warnings": ["Nothing tests how far the two crystals would react in time, or whether this interface could be grown. Other faces, endings or oxygen contents can give very different values."], "caution": "Some of these results are doubtful; see the notes after them.", "substrate": {"formula": "Sb", "space_group": "R-3m", "lattice_lengths_A": [4.33, 4.33, 11.337], "face": "(01-15)", "cells_in_the_ending": 1, "outer_planes_before_relaxing": "Sb, Sb at 0.7 Å, Sb at 1.9 Å, Sb at 2.6 Å", "bare_work_function_eV": 4.16}, "film": {"formula": "BaNb7O9", "space_group": "P4/mmm", "lattice_lengths_A": [4.191, 4.191, 12.408], "face": "(001)", "cells_in_the_ending": 1, "outer_planes_before_relaxing": "NbO₂, Nb₂O at 2.1 Å", "on_the_relaxed_bare_face": "each element's outermost atom lies at a depth of 0.0 Å for O, 0.1 Å for Nb and 10.2 Å for Ba", "note": "The lattice lengths are the unstrained crystal's, and the bare levels the strained film's.", "bare_work_function_eV": 3.15}, "fit": "7 cells of BaNb₇O₉(001) on 4 of Sb(01-15), with [120] along [3-411], in 126.5 Å² and 167 atoms; the film is strained by +4.4% and −1.5% in the plane and −0.7% along its normal", "values": {"work_of_separation_J_per_m2": 0.61, "shortest_distance_across_A": 2.82, "contact_potential_eV": -1.02}, "standard_errors": {"work_of_separation_J_per_m2": 0.02, "contact_potential_eV": 0.9, "shortest_distance_across_A": 0.1}, "definitions": {"work_of_separation_J_per_m2": "The energy to part the interface into two relaxed slabs, with the film still strained.", "shortest_distance_across_A": "The shortest distance between an atom of the substrate and one of the film.", "contact_potential_eV": "The film's work function less the substrate's, on the bare faces that join.", "standard_errors": "Rough allowances for tied endings, a field in a slab, charge in r²SCAN's bands or a semimetal's gap on the k-mesh. They aren't statistical, and leave out the method's own error."}, "search": ["the learned potential PET-MAD, with D3's dispersion, relaxed 32 placings of 2 pairs of endings, and has a work of separation of 0.63 J/m² for this one", "Sb ends, before relaxing and in one cell of its face, in Sb, Sb at 0.7 Å, Sb at 1.9 Å, Sb at 2.6 Å", "BaNb₇O₉ ends, before relaxing and in one cell of its face, in NbO₂, Nb₂O at 2.1 Å"], "other_endings": ["in the same DFT with BaNb₇O₉ ending in BaO, NbO₂ at 2.0 Å, which ranks 0.05 J/m² behind: contact potential −2.83 eV and work of separation 0.57 J/m², with a bare work function of 1.34 eV for BaNb₇O₉ and O–Sb nearest across (its joined cell's furthest atom, of Sb, moved 0.32 Å)", "another pair of endings ties with the first, in this ranking or in the potential's alone, so its values could have come first"], "bonding": "shortest distance across 2.82 Å (O–Sb, the film's atom first); contacts within 1.17 times their covalent radii and 0.7 Å of both atoms' shortest: Nb–Sb 4.7 per nm² at 2.92–3.38 Å", "structure": {"cell_A": [[-6.494, 7.303, 0.0], [-10.824, -7.303, 0.0], [0.0, 0.0, 38.4]], "symbols": "Sb Sb Sb Sb Sb Sb Sb Sb Sb Sb Sb Sb Sb Sb Sb Sb Sb Sb Sb Sb Sb Sb Sb Sb Sb Sb Sb Sb Sb Sb Sb Sb Sb Sb Sb Sb Sb Sb Sb Sb Sb Sb Sb Sb Sb Sb Sb Sb Ba O O O Nb Nb Nb O Nb O O O Nb Nb Nb O O Ba O O O Nb Nb Nb O Nb O O O Nb Nb Nb O O Ba O O O Nb Nb Nb O Nb O O O Nb Nb Nb O O Ba O O O Nb Nb Nb O Nb O O O Nb Nb Nb O O Ba O O O Nb Nb Nb O Nb O O O Nb Nb Nb O O Ba O O O Nb Nb Nb O Nb O O O Nb Nb Nb O O Ba O O O Nb Nb Nb O Nb O O O Nb Nb Nb O O", "substrate_atoms": 48, "positions_from_the_learned_potential_A": [[-6.49, -4.03, 7.69], [-10.82, 1.5, 8.4], [-4.33, -0.97, 9.51], [-6.5, -2.75, 10.25], [-10.83, 2.18, 11.27], [-12.99, 0.39, 12.05], [-6.52, -1.78, 13.53], [-10.86, 3.72, 14.24], [-13.03, 1.27, 15.18], [-6.51, -0.39, 16.09], [-4.35, -2.77, 17.04], [-13.03, 2.73, 17.6], [-8.66, 3.28, 7.69], [-6.49, 1.5, 8.4], [-6.5, 6.33, 9.51], [-8.66, 4.56, 10.25], [-6.5, 2.18, 11.27], [-8.67, 0.39, 12.05], [-8.61, 5.43, 13.54], [-6.45, 3.65, 14.28], [-8.7, 1.29, 15.2], [-2.13, -0.49, 16.07], [-6.3, 4.35, 17.29], [-8.68, 2.77, 17.64], [-4.33, 3.28, 7.69], [-2.16, 1.5, 8.4], [-12.99, -0.97, 9.51], [-4.33, 4.56, 10.25], [-2.17, 2.18, 11.27], [-4.34, 0.39, 12.05], [-15.13, -1.88, 13.52], [-12.97, -3.62, 14.31], [-4.27, 1.25, 15.16], [-15.14, -0.52, 16.05], [-12.92, -2.94, 17.27], [-4.2, 2.38, 17.73], [-10.82, -4.03, 7.69], [-8.66, -5.81, 8.4], [-8.66, -0.97, 9.51], [-10.83, -2.75, 10.25], [-8.67, -5.13, 11.27], [-10.83, -6.91, 12.05], [-10.85, -1.81, 13.51], [-8.69, -3.57, 14.28], [-10.79, -6.07, 15.18], [-10.87, -0.44, 16.06], [-8.71, -2.82, 17.12], [-10.79, -4.77, 17.67], [-5.62, -2.27, 30.58], [-8.26, -0.71, 30.71], [-6.24, -0.17, 28.8], [-7.63, -2.79, 28.8], [-8.25, -0.7, 28.69], [-6.24, -0.18, 26.7], [-7.63, -2.79, 26.71], [-5.62, -2.27, 26.64], [-8.25, -0.71, 24.65], [-6.24, -0.19, 24.58], [-7.64, -2.79, 24.6], [-5.62, -2.26, 22.56], [-6.21, -0.18, 22.4], [-7.63, -2.8, 22.41], [-8.25, -0.73, 20.48], [-6.25, -0.17, 20.35], [-7.62, -2.8, 20.41], [-9.64, -3.31, 30.58], [-12.28, -1.75, 30.71], [-10.26, -1.22, 28.8], [-11.65, -3.83, 28.8], [-12.27, -1.75, 28.69], [-10.26, -1.23, 26.7], [-11.65, -3.83, 26.71], [-9.64, -3.32, 26.64], [-12.28, -1.74, 24.61], [-10.26, -1.23, 24.58], [-11.66, -3.83, 24.6], [-9.65, -3.3, 22.58], [-10.28, -1.24, 22.41], [-11.66, -3.81, 22.42], [-12.3, -1.74, 20.45], [-10.27, -1.24, 20.36], [-11.67, -3.81, 20.43], [-10.88, 0.86, 30.58], [-13.52, 2.42, 30.71], [-11.5, 2.95, 28.8], [-12.89, 0.34, 28.8], [-13.51, 2.43, 28.69], [-11.5, 2.94, 26.7], [-12.89, 0.34, 26.71], [-10.88, 0.86, 26.64], [-13.51, 2.43, 24.63], [-11.5, 2.95, 24.59], [-12.9, 0.34, 24.59], [-10.88, 0.85, 22.58], [-11.49, 2.94, 22.44], [-12.87, 0.27, 22.41], [-13.48, 2.42, 20.49], [-11.47, 2.92, 20.41], [-12.89, 0.31, 20.4], [-2.84, 2.95, 30.58], [-5.48, 4.51, 30.71], [-14.28, -2.26, 28.8], [-4.85, 2.43, 28.8], [-5.47, 4.51, 28.69], [-14.28, -2.27, 26.7], [-4.85, 2.43, 26.71], [-2.84, 2.94, 26.64], [-5.47, 4.52, 24.64], [-14.29, -2.27, 24.58], [-4.86, 2.43, 24.61], [-2.85, 2.96, 22.56], [-14.28, -2.25, 22.42], [-4.83, 2.35, 22.43], [-5.54, 4.63, 20.47], [-14.33, -2.25, 20.39], [-4.92, 2.47, 20.48], [-14.9, -0.18, 30.58], [-11.04, -5.93, 30.71], [-9.03, -5.39, 28.8], [-6.08, 6.6, 28.8], [-11.03, -5.92, 28.69], [-9.02, -5.4, 26.7], [-6.09, 6.6, 26.71], [-14.9, -0.19, 26.64], [-11.04, -5.91, 24.64], [-9.03, -5.4, 24.59], [-6.1, 6.61, 24.59], [-14.9, -0.18, 22.57], [-9.04, -5.39, 22.44], [-6.08, 6.57, 22.42], [-11.01, -5.88, 20.48], [-9.0, -5.41, 20.41], [-6.11, 6.64, 20.38], [-6.86, 1.91, 30.58], [-9.5, 3.46, 30.71], [-7.48, 4.0, 28.8], [-8.87, 1.38, 28.8], [-9.49, 3.47, 28.69], [-7.48, 3.99, 26.7], [-8.87, 1.38, 26.71], [-6.86, 1.9, 26.64], [-9.49, 3.48, 24.63], [-7.49, 4.0, 24.59], [-8.88, 1.38, 24.61], [-6.86, 1.9, 22.58], [-7.49, 4.0, 22.45], [-8.86, 1.36, 22.44], [-9.46, 3.39, 20.48], [-7.5, 4.01, 20.42], [-8.88, 1.33, 20.45], [-8.09, 6.08, 30.58], [-4.24, 0.33, 30.71], [-2.22, 0.87, 28.8], [-3.61, -1.75, 28.8], [-4.23, 0.34, 28.69], [-2.22, 0.86, 26.7], [-3.61, -1.75, 26.71], [-8.1, 6.07, 26.64], [-4.23, 0.33, 24.6], [-2.22, 0.86, 24.58], [-3.62, -1.75, 24.59], [-8.11, 6.1, 22.56], [-2.28, 0.87, 22.41], [-3.62, -1.71, 22.38], [-4.23, 0.39, 20.43], [-2.22, 0.89, 20.37], [-3.61, -1.71, 20.4]], "relaxed_positions_A": [[-6.49, -4.03, 7.69], [-10.82, 1.5, 8.4], [-4.33, -0.97, 9.51], [-6.5, -2.75, 10.25], [-10.83, 2.18, 11.27], [-12.99, 0.39, 12.05], [-6.49, -1.72, 13.52], [-10.84, 3.76, 14.25], [-13.01, 1.37, 15.13], [-6.47, -0.27, 16.0], [-4.31, -2.67, 17.04], [-13.0, 2.81, 17.61], [-8.66, 3.28, 7.69], [-6.49, 1.5, 8.4], [-6.5, 6.33, 9.51], [-8.66, 4.56, 10.25], [-6.5, 2.18, 11.27], [-8.67, 0.39, 12.05], [-8.59, 5.49, 13.51], [-6.45, 3.69, 14.27], [-8.66, 1.42, 15.13], [-2.1, -0.37, 16.01], [-6.26, 4.43, 17.36], [-8.66, 2.83, 17.66], [-4.33, 3.28, 7.69], [-2.16, 1.5, 8.4], [-12.99, -0.97, 9.51], [-4.33, 4.56, 10.25], [-2.17, 2.18, 11.27], [-4.34, 0.39, 12.05], [-15.11, -1.82, 13.52], [-12.96, -3.54, 14.36], [-4.22, 1.38, 15.09], [-15.14, -0.4, 16.03], [-12.92, -2.86, 17.36], [-4.2, 2.42, 17.73], [-10.82, -4.03, 7.69], [-8.66, -5.81, 8.4], [-8.66, -0.97, 9.51], [-10.83, -2.75, 10.25], [-8.67, -5.13, 11.27], [-10.83, -6.91, 12.05], [-10.82, -1.76, 13.5], [-8.67, -3.5, 14.33], [-10.76, -5.96, 15.12], [-10.84, -0.33, 15.99], [-8.7, -2.73, 17.18], [-10.78, -4.72, 17.68], [-5.67, -2.26, 30.53], [-8.31, -0.7, 30.66], [-6.29, -0.17, 28.75], [-7.68, -2.78, 28.75], [-8.3, -0.69, 28.63], [-6.29, -0.18, 26.65], [-7.68, -2.78, 26.66], [-5.67, -2.26, 26.59], [-8.3, -0.71, 24.56], [-6.28, -0.18, 24.54], [-7.68, -2.79, 24.56], [-5.66, -2.26, 22.52], [-6.28, -0.17, 22.39], [-7.68, -2.77, 22.39], [-8.29, -0.73, 20.44], [-6.29, -0.17, 20.36], [-7.66, -2.79, 20.41], [-9.69, -3.3, 30.53], [-12.33, -1.75, 30.66], [-10.31, -1.21, 28.75], [-11.7, -3.82, 28.75], [-12.32, -1.74, 28.63], [-10.31, -1.22, 26.65], [-11.7, -3.83, 26.66], [-9.69, -3.31, 26.59], [-12.32, -1.74, 24.56], [-10.31, -1.22, 24.54], [-11.7, -3.82, 24.56], [-9.69, -3.3, 22.52], [-10.3, -1.22, 22.39], [-11.7, -3.83, 22.4], [-12.35, -1.74, 20.42], [-10.31, -1.23, 20.37], [-11.71, -3.81, 20.42], [-10.92, 0.87, 30.53], [-13.56, 2.43, 30.66], [-11.55, 2.96, 28.75], [-12.93, 0.35, 28.75], [-13.55, 2.44, 28.63], [-11.54, 2.95, 26.65], [-12.94, 0.35, 26.66], [-10.93, 0.87, 26.59], [-13.55, 2.43, 24.55], [-11.54, 2.95, 24.55], [-12.94, 0.35, 24.55], [-10.92, 0.86, 22.53], [-11.54, 2.95, 22.42], [-12.93, 0.34, 22.39], [-13.52, 2.41, 20.45], [-11.52, 2.94, 20.41], [-12.93, 0.33, 20.39], [-2.88, 2.96, 30.53], [-5.52, 4.51, 30.66], [-14.33, -2.25, 28.75], [-4.89, 2.44, 28.75], [-5.51, 4.52, 28.63], [-14.33, -2.26, 26.65], [-4.9, 2.43, 26.66], [-2.89, 2.95, 26.59], [-5.52, 4.53, 24.56], [-14.33, -2.26, 24.55], [-4.9, 2.44, 24.57], [-2.89, 2.97, 22.53], [-14.33, -2.25, 22.4], [-4.9, 2.43, 22.41], [-5.56, 4.59, 20.43], [-14.35, -2.26, 20.38], [-4.94, 2.47, 20.45], [-14.94, -0.17, 30.53], [-11.09, -5.92, 30.66], [-9.07, -5.38, 28.75], [-6.13, 6.61, 28.75], [-11.08, -5.91, 28.63], [-9.07, -5.39, 26.65], [-6.13, 6.61, 26.66], [-14.95, -0.18, 26.59], [-11.08, -5.91, 24.56], [-9.07, -5.39, 24.55], [-6.14, 6.61, 24.55], [-14.95, -0.17, 22.53], [-9.08, -5.39, 22.42], [-6.13, 6.61, 22.39], [-11.06, -5.87, 20.43], [-9.05, -5.38, 20.4], [-6.14, 6.64, 20.39], [-6.9, 1.92, 30.53], [-9.54, 3.47, 30.66], [-7.53, 4.01, 28.75], [-8.91, 1.39, 28.75], [-9.53, 3.48, 28.63], [-7.52, 4.0, 26.65], [-8.92, 1.39, 26.66], [-6.91, 1.91, 26.59], [-9.54, 3.49, 24.56], [-7.52, 4.0, 24.55], [-8.92, 1.39, 24.57], [-6.91, 1.91, 22.54], [-7.53, 4.01, 22.42], [-8.91, 1.37, 22.41], [-9.52, 3.43, 20.44], [-7.53, 3.99, 20.42], [-8.91, 1.35, 20.44], [-8.14, 6.09, 30.53], [-4.28, 0.34, 30.66], [-2.27, 0.88, 28.75], [-3.66, -1.74, 28.75], [-4.28, 0.35, 28.63], [-2.26, 0.87, 26.65], [-3.66, -1.74, 26.66], [-8.14, 6.08, 26.59], [-4.27, 0.34, 24.56], [-2.27, 0.87, 24.55], [-3.66, -1.74, 24.56], [-8.15, 6.1, 22.52], [-2.29, 0.88, 22.4], [-3.66, -1.73, 22.37], [-4.27, 0.38, 20.42], [-2.27, 0.9, 20.37], [-3.65, -1.73, 20.39]], "largest_force_eV_per_A": 0.07}, "notes_on_the_results": {"warnings": ["Sb has few states at its Fermi level, which its faces, strain or doping can therefore move, and it's calculated without spin–orbit coupling."]}, "run_times": ["structure search with the learned potential PET-MAD and D3 (167 atoms): 220 s on 16 vCPUs (Intel Xeon).", "r²SCAN+rVV10 relaxation of a slab in our DFT code, 5 runs (48 to 167 atoms): 67 to 780 s each on 16 vCPUs (AMD EPYC).", "r²SCAN+rVV10 single point of a slab in our DFT code, 2 runs (167 atoms): 397 to 429 s each on 60 vCPUs (Intel Xeon).", "r²SCAN+rVV10 single point of a slab in our DFT code, 3 runs (48 to 119 atoms): 79 to 249 s each on 16 vCPUs (AMD EPYC)."]}